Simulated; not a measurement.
{"formula": "Sr4CuZnW2O12", "space_group": "P4/m", "property": "relaxed structure and formation energy", "method": {"name": "r²SCAN", "program": "dft", "known_error": "On oxides and halides in our tests, it missed measured formation enthalpies by 0.07 eV per atom and volumes by 1% on average. Its competing phases and elements may have used any of our builds. Put on one zero, their energies agreed within 0.13 meV per atom in nine of ten, but about one magnetic run in fifty ended in another state."}, "notes": ["The values with spin–orbit coupling rest on a further run, with no atom moved and the spins started along c. All the others leave it out.", "The hull is built from a list of measured and predicted phases of these elements, in the same method. Most of those were relaxed by a learned potential and then loosely by DFT, which in a few left the potential's cell as it was.", "In our tests the cohesive energies of 22 transition metals missed by 0.4 eV per atom on average, and a compound carries its elements' errors in proportion.", "A label such as W1 counts that element's sites, in the structure's order.", "Our list of phases has no other structure of this formula, so none was compared.", "The relaxed crystal is itself among the listed phases, one from the Materials Project.", "r²SCAN can choose the wrong magnetic order, or give one to a crystal that really has none."], "caution": "Some of these results are doubtful; see the notes after them.", "values": {"formation_energy_eV_per_atom": -2.599, "energy_above_hull_meV_per_atom": 20, "cohesive_energy_eV_per_atom": 5.73, "band_gap_eV": 0.31, "density_g_per_cm3": 6.95, "volume_Å3_per_atom": 12.42, "magnetic_order": "antiferromagnetic", "kind_of_order_is_decided_in_this_method": true, "net_moment_μB_per_formula_unit": 0.0, "formation_energy_with_spin_orbit_eV_per_atom": -2.594, "band_gap_with_spin_orbit_eV": 0.31, "dimensions_of_bonding": 3, "is_polar": false, "nearest_neighbours_Å": {"W–O": 1.91, "Cu–O": 2.0, "Zn–O": 2.03, "Sr–O": 2.59}, "neighbours": {"Sr": "12 O at 2.59 to 3.10 Å [distorted SrO₁₂ cuboctahedron]", "Cu": "6 O (4 at 2.00 and 2 at 2.22 Å) [CuO₆ octahedron, uneven bonds]", "Zn": "6 O (4 at 2.03 and 2 at 2.21 Å) [ZnO₆ octahedron]", "W1 and W2": "6 O at 1.91 to 1.93 Å [WO₆ octahedron]", "O1": "1 W at 1.91 Å, 1 Cu at 2.22 Å (W–O–Cu 180°) and 4 Sr at 2.74 Å", "O2": "1 W at 1.93 Å, 1 Zn at 2.21 Å (W–O–Zn 180°) and 4 Sr at 2.74 Å", "O3": "1 W at 1.92 Å, 1 Cu at 2.00 Å (W–O–Cu 162°) and 4 Sr (2 at 2.64 and 2 at 3.05 Å)", "O4": "1 W at 1.92 Å, 1 Zn at 2.03 Å (W–O–Zn 158°) and 4 Sr (2 at 2.59 and 2 at 3.10 Å)"}, "shortest_distances_of_other_pairs_Å": {"Sr–Zn": 3.43, "Sr–W": 3.43, "Sr–Cu": 3.44, "Sr–Sr": 3.88, "Cu–W": 3.88, "Zn–W": 3.88}, "lowest_mixture_of_other_formulas": [{"formula": "Sr2ZnWO6", "space_group": "P2_1/c", "share_of_atoms": 0.5, "formation_energy_eV_per_atom": -2.708, "structure_is_from": "the Materials Project"}, {"formula": "Sr2WO5", "space_group": "C2/m", "share_of_atoms": 0.4, "formation_energy_eV_per_atom": -2.97, "structure_is_from": "our own calculations"}, {"formula": "CuO", "space_group": "C2/c", "share_of_atoms": 0.1, "formation_energy_eV_per_atom": -0.771, "structure_is_from": "the Materials Project"}], "energy_above_that_mixture_meV_per_atom": 20}, "structure": {"cell": {"a": 5.481, "c": 8.268}, "sites": [["Sr", "4i", 0, 0.5, 0.2506], ["Cu", "1a", 0, 0, 0], ["Zn", "1d", 0.5, 0.5, 0.5], ["W", "1b", 0, 0, 0.5], ["W", "1c", 0.5, 0.5, 0], ["O", "2g", 0, 0, 0.2688], ["O", "2h", 0.5, 0.5, 0.2331], ["O", "4j", 0.2165, 0.2948, 0], ["O", "4k", 0.1939, 0.7093, 0.5]], "relaxed_in": "r²SCAN", "before_relaxation": {"source": "a calculated one from the Materials Project", "space_group": "P4/m", "cell": {"a": 5.637, "c": 8.227}, "sites": [["Sr", "4i", 0, 0.5, 0.25], ["Cu", "1a", 0, 0, 0], ["Zn", "1d", 0.5, 0.5, 0.5], ["W", "1b", 0, 0, 0.5], ["W", "1c", 0.5, 0.5, 0], ["O", "2g", 0, 0, 0.2626], ["O", "2h", 0.5, 0.5, 0.2376], ["O", "4j", 0.2182, 0.297, 0], ["O", "4k", 0.2008, 0.7176, 0.5]]}}, "notes_on_the_results": {"notes": ["A learned potential took the relaxation's first steps, and DFT finished it. Its relaxation looked for no distortion of lower symmetry, except any that an order of spins or orbitals brings. A separate calculation of its harmonic phonons, in the same method, gave an imaginary mode. That may mean that the crystal would distort at 0 K, but in a metal or a magnet it can also be only an error of that calculation. These values are for the structure as given.", "Through its 12 O, Sr shares faces with 6 Sr, 2 Cu, 2 Zn and 4 W, and corners with 12 Sr. Through its 6 O, Cu shares faces with 8 Sr, and corners with 6 W. Through its 6 O, Zn shares faces with 8 Sr, and corners with 6 W. Through its 6 O, W1 shares faces with 8 Sr, and corners with 2 Cu and 4 Zn. Through its 6 O, W2 shares faces with 8 Sr, and corners with 4 Cu and 2 Zn.", "The formation energy is relative to fcc Sr (ferromagnetic in r²SCAN, unlike the real metal; the moments lower that metal by about 8 meV per Sr atom), fcc Cu, hcp Zn, bcc W and O₂ molecules.", "Whether the band gap is direct is left open, since the calculated cell, of 40 atoms, is nearly 4 copies of a smaller one, whose bands it folds together.", "Without a U, the gap in r²SCAN of a compound with moments on an open d shell can be several times too narrow."]}, "run_times": {"relaxation_and_ground_state": ["r²SCAN single point, 2 runs (20 atoms): 17 s (36 k-points, spin-polarised) and 18 s (100 k-points, light settings) on 4 vCPUs (AMD EPYC).", "r²SCAN single point, 13 runs (spin-polarised): from 7 s (20 atoms, 100 k-points, light settings) to 53 s (40 atoms, 200 k-points) on 16 vCPUs (AMD EPYC), summing to 3.9 min.", "r²SCAN relaxation (20 atoms, 150 k-points, spin-polarised, 6 steps): 19 s on 16 vCPUs (AMD EPYC).", "r²SCAN single point with band energies, 3 runs (40 atoms, spin-polarised): from 19 s (32 k-points, bands at 10 k-points) to 2.3 min (200 k-points, bands at 63 k-points) on 16 vCPUs (AMD EPYC), summing to 3.8 min.", "r²SCAN+SOC single point with band energies (40 atoms, 32 k-points, bands at 10 k-points): 5.4 min on 16 vCPUs (AMD EPYC).", "Together these used 3.6 vCPU-hours."]}}